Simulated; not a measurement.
{"formula": "K2CaPu3O12", "space_group": "P-1", "property": "orbital make-up of the electronic states", "method": {"name": "r²SCAN+U (U = 1 eV on Pu), with Löwdin's projections of the states", "program": "dft", "known_error": "We haven't tested it with a U on an f shell, and without a U another choice of orbitals often changes a share by 10 to 60% of itself, and typically moves a centre by 0.1 eV, or by 0.3 for an early metal's d and 0.7 for a metal's p."}, "notes": ["The DFT code projects the states on free atoms' orbitals, made orthogonal by Löwdin's method, and our own script averages over energy, so counts and shares are approximate.", "A shell's centre is the mean energy of the middle 80% of its filled states, over all its element's atoms, and its marks are the means around their 10% and 90% points. Its count includes its share of the bonds, so a formally empty shell has one too.", "What a shell has below the lowest energy that is counted, as in the 2s bands of N, O and F, is left out, so its count can be short.", "Energies are from the valence-band top, and states are counted down to −12 eV, or −17 for K 3p. A shell may have gaps between its marks, so its centre is a mean and needn't be a level. Weight in a distant band can pull a mark far out, and the centre too.", "The U lowers the filled states of the shell that it acts on and raises the empty ones, so these figures depend on its size.", "In reality the 5f states of Pu are much changed by spin–orbit coupling and by correlation, which are left out, so their figures are only a rough guide.", "The shares of the highest filled and the lowest empty state are means over any states that are degenerate with them. Those within 0.3 eV can differ, since a flatter band nearby can outweigh that state.", "The rest of the states lies in shells that aren't named, such as most elements' outer s, or in no orbital, as between the atoms. Most metals' empty p shells aren't projected on, so their neighbours' counts and shares take in part of that weight.", "The empty d shell of Ca is projected on for the shares, and not for the counts.", "The d shells of Ca and Pu are wide enough to take in part of the neighbours' states, so their weight in the filled states can be too high.", "The remaining notes are on the crystal's structure and ground state.", "The crystal's structure is within 0.1 Å of space group C2/m.", "With spin–orbit coupling a gap in r²SCAN+U is usually too narrow, so it needn't be nearer the real one than the gap without.", "r²SCAN+U can choose the wrong magnetic order, or give one to a crystal that really has none.", "With a U, an order of the f orbitals can distort a crystal far more than it really does."], "caution": "The crystal's structure or ground state is in some doubt; see the notes after the results.", "structure": {"cell": {"a": 7.004, "b": 7.017, "c": 7.184, "alpha": 66.77, "beta": 66.84, "gamma": 68.02}, "sites": [["K", "2i", 0.4101, 0.4108, 0.3058], ["Ca", "1a", 0, 0, 0], ["Pu", "1b", 0, 0, 0.5], ["Pu", "1c", 0, 0.5, 0], ["Pu", "1d", 0.5, 0, 0], ["O", "2i", 0.0117, 0.3815, 0.8103], ["O", "2i", 0.1216, 0.7551, 0.7717], ["O", "2i", 0.154, 0.1605, 0.4783], ["O", "2i", 0.245, 0.8802, 0.2245], ["O", "2i", 0.3236, 0.3247, 0.9944], ["O", "2i", 0.3837, 0.013, 0.8077]], "relaxed_in": "r²SCAN+U (U = 1 eV on Pu)", "starting_structure": "a calculated one from the Alexandria database"}, "values": {"filled_shells": {"K 3p": {"electrons_per_atom": 6.0, "centre_eV": -11.66, "lower_mark_eV": -11.9, "upper_mark_eV": -11.4}, "Pu 6d": {"electrons_per_atom": 1.6, "centre_eV": -3.46, "lower_mark_eV": -4.2, "upper_mark_eV": -2.1}, "Pu 5f": {"electrons_per_atom": 4.8, "centre_eV": -1.89, "lower_mark_eV": -3.2, "upper_mark_eV": -0.5}, "O 2p": {"electrons_per_atom": 4.5, "centre_eV": -2.32, "lower_mark_eV": -3.9, "upper_mark_eV": -0.5}}, "shares_within_0.3_eV_of_the_valence_band_top_percent": {"O 2p": 63, "Pu 5f": 31, "Pu 6d": 1, "the rest": 6}, "shares_within_0.3_eV_of_the_conduction_band_bottom_percent": {"Pu 5f": 83, "O 2p": 13, "the rest": 3}, "shares_of_the_highest_filled_state_percent": {"Pu 5f": 58, "O 2p": 37, "the rest": 5}, "shares_of_the_lowest_empty_state_percent": {"Pu 5f": 82, "O 2p": 12, "the rest": 6}}, "ground_state": {"method": "r²SCAN+U", "program": "dft", "energy_above_hull_meV_per_atom": 61, "magnetic_order": "antiferromagnetic", "kind_of_order_is_decided_in_this_method": false}, "notes_on_the_results": {"notes": ["The highest energy at which K 3p holds most of the states is −11.29 eV, and the next band begins 6.75 eV above that.", "The remaining notes are on the crystal's structure and ground state.", "The crystal's relaxation began in space group R-3m with 18 atoms in the primitive cell, and didn't keep that symmetry.", "The ground state's moments on plutonium are the spins alone, without the orbital moments that spin–orbit coupling brings. The real moments on plutonium, and their order, may be quite different, or they may vanish.", "The magnetic order is undecided, since the lowest states are too close to rank with confidence.", "The electrons with a U may settle in several states, and this is the lowest that a search found in this cell.", "The ground state's band edges weren't searched for again with spin–orbit coupling, so its gap with that may be too wide."]}, "run_times": {"this_property": ["r²SCAN+U single point with density of states, 2 runs (36 atoms, 48 k-points, 405-point k-mesh for the density of states, spin-polarised): 12 min each on 16 vCPUs (Intel Xeon).", "Of these, the runs added for the analysis of the shells (methods run: r²SCAN+U) used 3.1 vCPU-hours.", "Of these, the runs added for the analysis of the band edges (methods run: r²SCAN+U) used 3.1 vCPU-hours.", "A calculation may also rest on runs that weren't added for it."]}}